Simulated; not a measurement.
{"material": "amorphous Al₀.₅Ta₀.₅O₁.₂₂N₀.₅₂ on 4H-SiC", "family": "amorphous insulators on GaN and silicon carbide", "design": {"channel": "4H-SiC", "host": "Al", "guest": "Ta", "share": 0.5, "nitrogen": 0.3}, "what": "one cell of amorphous Al₀.₅Ta₀.₅O₁.₂₂N₀.₅₂", "formula": "Al21Ta21N22O51", "method": "Quenched from the melt with the learned potential PET-MAD, which also gave the vibrations, and relaxed with its cell in r²SCAN (our DFT code). The gap with vibrations is from one snapshot, so its difference from the gap at rest is noisy. A gap is at Γ. It passes over one filled level for every 20 anions, and up to as many empty ones that are spread over fewer than ten atoms. The optical permittivity is from r²SCAN in VASP.", "check_against_measurements": {"summary": "Barriers for holes were compared with 18 photoemission values from three groups, mostly of simple oxides on GaN. A change of insulator within one group's values was 0.63 eV off, against 1.03 eV for predicting no change, but among the metal oxides alone it was hardly better than predicting no change. Barriers for electrons failed the same check (1.6 eV off, no better than no change), and oxynitrides, the interface's own dipole and the other properties are unchecked.", "properties": {"barrier for holes": {"bar": "missed, with an error in a change of 0.63 eV, where 0.5 was allowed and predicting no change gives 1.03", "least_change_taken_as_resolved": "0.65 eV"}}, "failed": {"barrier for electrons": "an error in a change of 1.63 eV, against a bar of 0.50 and 1.60 for predicting no change"}}, "known_limit": "Against 12 measured cases on GaN and SiC, ten of this method's conduction edges were within about 0.8 eV, as often high as low. MgO's was about 3 eV too low, and that of an oxide of Al and Ti 1.5 eV too high. So a change in the barrier for electrons between insulators was no better than predicting none.", "caveats": ["By our own rule, a cell is partly crystallised if its cations' strongest Bragg peak is over half a perfect crystal's. Glassy ones have 0.15 to 0.4 of it, and some lie between.", "The hybrid's gaps of these glasses can miss those of real films by about 2 eV either way. Silica's is 9.9 eV against a measured 8.9 (Afanas'ev and Stesmans, 2000), and MgO's barriers on GaN are 2.3 eV for holes and 0.1 for electrons, against a measured 1.2 and 2.8 (Supardan and colleagues, 2019)."], "quench_ps": 13.8, "partly_crystallised": false, "density_g_cm3": 5.999, "optical_permittivity_zz": 4.021, "gap_ev": {"r2scan": 3.237, "hse06": 4.097, "dielectric_dependent_pbe0": 4.84, "dielectric_dependent_pbe0_with_vibrations": 4.709}, "cations": {"Al": {"anions_around": 4.286, "median_bond_angstrom": 1.84}, "Ta": {"anions_around": 5.381, "median_bond_angstrom": 1.983}}, "largest_force_left_ev_angstrom": 0.498, "structure_from_learned_potential": {"lattice_angstrom": [[11.606, 0.0, 0.0], [0.0, 11.606, 0.0], [0.0, 0.0, 11.606]], "sites_fractional": [["N", 0.5326, 0.9521, 0.8826], ["Ta", 0.5184, 0.1942, 0.5914], ["Ta", 0.746, 0.4302, 0.561], ["O", 0.7467, 0.3083, 0.098], ["O", 0.9344, 0.2066, 0.5236], ["N", 0.4443, 0.3623, 0.0197], ["O", 0.3207, 0.758, 0.4605], ["Al", 0.2588, 0.2048, 0.7938], ["O", 0.6765, 0.5603, 0.484], ["N", 0.0527, 0.3941, 0.3079], ["N", 0.1276, 0.6746, 0.9319], ["O", 0.901, 0.6769, 0.302], ["O", 0.9225, 0.9042, 0.2917], ["O", 0.7152, 0.8742, 0.6952], ["N", 0.7984, 0.892, 0.9024], ["Ta", 0.4559, 0.64, 0.1973], ["O", 0.8257, 0.3526, 0.6798], ["O", 0.3042, 0.5968, 0.2428], ["O", 0.0164, 0.264, 0.1048], ["Ta", 0.448, 0.3684, 0.3337], ["Ta", 0.0348, 0.2454, 0.9498], ["Al", 0.0059, 0.2497, 0.2559], ["Ta", 0.2978, 0.3062, 0.068], ["O", 0.9994, 0.4895, 0.7179], ["Al", 0.2146, 0.6445, 0.4895], ["O", 0.9312, 0.5938, 0.8841], ["Al", 0.8604, 0.8649, 0.7552], ["Al", 0.8008, 0.1678, 0.4537], ["Al", 0.9904, 0.6392, 0.0217], ["O", 0.8541, 0.5876, 0.074], ["N", 0.6392, 0.1351, 0.5009], ["O", 0.7277, 0.5459, 0.7078], ["O", 0.2889, 0.1563, 0.1522], ["O", 0.5989, 0.361, 0.6229], ["N", 0.1161, 0.178, 0.7223], ["Al", 0.5915, 0.0962, 0.8337], ["O", 0.6082, 0.6971, 0.3], ["O", 0.8064, 0.0093, 0.4769], ["O", 0.1937, 0.9461, 0.5667], ["Ta", 0.0683, 0.63, 0.7683], ["N", 0.1319, 0.9119, 0.8098], ["Al", 0.9131, 0.043, 0.2288], ["N", 0.2505, 0.5548, 0.7858], ["O", 0.5279, 0.6751, 0.602], ["Al", 0.8288, 0.0475, 0.9466], ["N", 0.2084, 0.2591, 0.9344], ["N", 0.6044, 0.5595, 0.1169], ["O", 0.7489, 0.7796, 0.1381], ["Ta", 0.8606, 0.4647, 0.8016], ["Al", 0.6517, 0.8515, 0.8472], ["Al", 0.5924, 0.6174, 0.7328], ["Al", 0.3042, 0.8336, 0.3276], ["N", 0.8505, 0.1875, 0.2912], ["O", 0.3075, 0.3599, 0.2546], ["O", 0.7449, 0.3191, 0.4421], ["Ta", 0.2021, 0.0311, 0.2101], ["O", 0.4121, 0.7925, 0.2289], ["Al", 0.2832, 0.6393, 0.9212], ["Ta", 0.0809, 0.2411, 0.5752], ["O", 0.1398, 0.3935, 0.5921], ["O", 0.6787, 0.4014, 0.8854], ["O", 0.0084, 0.8211, 0.4735], ["O", 0.1834, 0.958, 0.0659], ["N", 0.7178, 0.1448, 0.9054], ["O", 0.3825, 0.8491, 0.696], ["Ta", 0.6567, 0.9684, 0.5611], ["Al", 0.0435, 0.0478, 0.779], ["O", 0.7658, 0.7949, 0.4791], ["O", 0.4396, 0.3048, 0.4776], ["O", 0.3017, 0.9903, 0.3488], ["O", 0.0651, 0.5927, 0.1484], ["O", 0.5765, 0.2986, 0.267], ["Ta", 0.9496, 0.5224, 0.3616], ["O", 0.3158, 0.5369, 0.532], ["Al", 0.2705, 0.0503, 0.4911], ["O", 0.1801, 0.1708, 0.4732], ["Ta", 0.3794, 0.9243, 0.8349], ["N", 0.4001, 0.6079, 0.0273], ["O", 0.4838, 0.5216, 0.3264], ["Ta", 0.6316, 0.7136, 0.4569], ["O", 0.5298, 0.2252, 0.7731], ["O", 0.3073, 0.8033, 0.93], ["O", 0.3931, 0.098, 0.5616], ["Ta", 0.0691, 0.8596, 0.6295], ["N", 0.9048, 0.3435, 0.9042], ["Ta", 0.2751, 0.4525, 0.663], ["O", 0.2065, 0.4402, 0.0813], ["N", 0.0648, 0.0984, 0.2517], ["Al", 0.428, 0.7908, 0.5687], ["N", 0.9632, 0.7477, 0.7254], ["Ta", 0.7514, 0.6237, 0.1834], ["O", 0.5772, 0.0455, 0.6843], ["O", 0.15, 0.693, 0.6214], ["O", 0.8506, 0.0053, 0.0964], ["O", 0.6031, 0.7108, 0.8462], ["O", 0.506, 0.503, 0.8002], ["Al", 0.7577, 0.286, 0.9503], ["Al", 0.8424, 0.8567, 0.0528], ["Ta", 0.1345, 0.845, 0.9549], ["Al", 0.8777, 0.8854, 0.4326], ["O", 0.8977, 0.4936, 0.5079], ["Al", 0.0368, 0.7659, 0.323], ["N", 0.979, 0.0959, 0.9152], ["N", 0.1078, 0.6176, 0.3731], ["Ta", 0.1675, 0.5043, 0.2318], ["O", 0.3361, 0.3093, 0.7105], ["O", 0.3305, 0.075, 0.8204], ["O", 0.1624, 0.8432, 0.271], ["Ta", 0.7432, 0.3204, 0.2542], ["Al", 0.5783, 0.3683, 0.7739], ["O", 0.9836, 0.799, 0.0383], ["N", 0.9534, 0.9694, 0.6745], ["Ta", 0.5197, 0.5037, 0.9834], ["N", 0.8065, 0.4719, 0.2753], ["N", 0.5448, 0.8681, 0.4923]]}, "structure_after_r2scan": {"lattice_angstrom": [[11.317, -0.273, -0.307], [-0.273, 11.43, -0.127], [-0.307, -0.127, 11.766]], "sites_fractional": [["N", 0.5234, 0.932, 0.8605], ["Ta", 0.5411, 0.1809, 0.5577], ["Ta", 0.7435, 0.4138, 0.558], ["O", 0.7359, 0.3369, 0.0899], ["O", 0.9473, 0.2097, 0.5015], ["N", 0.4136, 0.3873, 0.0397], ["O", 0.3247, 0.7814, 0.4608], ["Al", 0.2513, 0.2144, 0.7997], ["O", 0.6961, 0.5627, 0.5061], ["N", 0.0449, 0.4102, 0.3071], ["N", 0.1305, 0.6887, 0.9403], ["O", 0.8726, 0.6868, 0.327], ["O", 0.9601, 0.8743, 0.2524], ["O", 0.6973, 0.7658, 0.7299], ["N", 0.7813, 0.883, 0.9148], ["Ta", 0.459, 0.6434, 0.2073], ["O", 0.8353, 0.3394, 0.6681], ["O", 0.3132, 0.6073, 0.2715], ["O", 0.0218, 0.2654, 0.1013], ["Ta", 0.4336, 0.3301, 0.294], ["Ta", 0.0136, 0.2499, 0.9457], ["Al", 0.0046, 0.2585, 0.2499], ["Ta", 0.2674, 0.3265, 0.0743], ["O", 0.0219, 0.478, 0.7353], ["Al", 0.2122, 0.6685, 0.4966], ["O", 0.9339, 0.589, 0.8885], ["Al", 0.8412, 0.8344, 0.7723], ["Al", 0.8152, 0.1604, 0.4252], ["Al", 0.9945, 0.6502, 0.0227], ["O", 0.8584, 0.5988, 0.0824], ["N", 0.6799, 0.1081, 0.506], ["O", 0.7283, 0.5232, 0.7215], ["O", 0.305, 0.1797, 0.175], ["O", 0.5893, 0.3496, 0.6106], ["N", 0.1024, 0.1776, 0.7203], ["Al", 0.6012, 0.0732, 0.8184], ["O", 0.6116, 0.6828, 0.3161], ["O", 0.843, 0.0, 0.3826], ["O", 0.1826, 0.9601, 0.5872], ["Ta", 0.0766, 0.6346, 0.778], ["N", 0.1148, 0.9293, 0.8113], ["Al", 0.9148, 0.0329, 0.2463], ["N", 0.2629, 0.5883, 0.7945], ["O", 0.5289, 0.6714, 0.5937], ["Al", 0.8094, 0.0459, 0.9602], ["N", 0.1886, 0.2685, 0.9314], ["N", 0.6028, 0.5583, 0.1229], ["O", 0.7435, 0.7844, 0.1513], ["Ta", 0.8691, 0.458, 0.7939], ["Al", 0.6339, 0.8158, 0.8641], ["Al", 0.6045, 0.6181, 0.7266], ["Al", 0.3284, 0.8516, 0.328], ["N", 0.8488, 0.2015, 0.2725], ["O", 0.2715, 0.3762, 0.2529], ["O", 0.7308, 0.309, 0.432], ["Ta", 0.2067, 0.0467, 0.218], ["O", 0.436, 0.8023, 0.2397], ["Al", 0.2888, 0.6674, 0.9353], ["Ta", 0.0929, 0.2505, 0.5776], ["O", 0.176, 0.3943, 0.614], ["O", 0.604, 0.3863, 0.8881], ["O", 0.013, 0.833, 0.4702], ["O", 0.1712, 0.9916, 0.0659], ["N", 0.6923, 0.14, 0.9294], ["O", 0.3659, 0.8363, 0.6883], ["Ta", 0.7196, 0.9582, 0.57], ["Al", 0.0102, 0.0506, 0.7696], ["O", 0.7856, 0.8066, 0.4918], ["O", 0.4503, 0.2655, 0.4392], ["O", 0.3078, 0.0061, 0.3604], ["O", 0.0708, 0.6432, 0.1619], ["O", 0.5687, 0.2637, 0.2375], ["Ta", 0.946, 0.5306, 0.3752], ["O", 0.3116, 0.5668, 0.5477], ["Al", 0.2735, 0.0473, 0.5052], ["O", 0.2045, 0.1795, 0.4948], ["Ta", 0.3629, 0.9307, 0.8177], ["N", 0.4018, 0.6288, 0.0429], ["O", 0.4872, 0.4808, 0.3021], ["Ta", 0.6438, 0.7119, 0.4718], ["O", 0.5469, 0.1886, 0.7292], ["O", 0.3035, 0.8315, 0.9363], ["O", 0.4202, 0.0667, 0.5624], ["Ta", 0.0518, 0.8577, 0.6236], ["N", 0.8719, 0.3422, 0.9046], ["Ta", 0.3142, 0.486, 0.6832], ["O", 0.1745, 0.467, 0.0825], ["N", 0.0701, 0.1093, 0.265], ["Al", 0.4422, 0.7985, 0.5719], ["N", 0.9621, 0.7432, 0.7328], ["Ta", 0.7568, 0.6257, 0.1923], ["O", 0.675, 0.0009, 0.7088], ["O", 0.1393, 0.7053, 0.6237], ["O", 0.8504, 0.0087, 0.106], ["O", 0.5793, 0.6612, 0.8769], ["O", 0.4851, 0.5004, 0.7339], ["Al", 0.7169, 0.2927, 0.9483], ["Al", 0.8398, 0.8579, 0.0644], ["Ta", 0.1278, 0.8683, 0.9555], ["Al", 0.8857, 0.8451, 0.3814], ["O", 0.9078, 0.4831, 0.5158], ["Al", 0.0682, 0.7613, 0.2673], ["N", 0.9535, 0.0988, 0.9057], ["N", 0.1049, 0.6354, 0.3722], ["Ta", 0.1661, 0.5166, 0.2399], ["O", 0.3572, 0.3211, 0.7456], ["O", 0.3334, 0.089, 0.8155], ["O", 0.1942, 0.8556, 0.246], ["Ta", 0.7334, 0.3204, 0.2421], ["Al", 0.5213, 0.346, 0.7549], ["O", 0.9801, 0.8104, 0.0271], ["N", 0.9061, 0.953, 0.6683], ["Ta", 0.5195, 0.5212, 0.9875], ["N", 0.8006, 0.4773, 0.2824], ["N", 0.5756, 0.8678, 0.513]]}, "run_times": ["r²SCAN and HSE06 on the channel's crystal in our DFT code (8 atoms): 8 s on 16 vCPUs (Intel Xeon).", "melt, quench and vibrations of the glass with PET-MAD, 6 runs (115 atoms): 1,092 to 2,468 s each on 4 vCPUs (AMD EPYC, Intel Xeon).", "r²SCAN relaxation of the glass in our DFT code, 6 runs (115 atoms): 115 to 683 s each on 16 vCPUs (AMD EPYC).", "levels of the glass in our DFT code, once with HSE06 and twice with dielectric-dependent PBE0, 6 runs (115 atoms): 207 to 1,092 s each on 16 vCPUs (AMD EPYC).", "melt and quench of the insulator on the channel with PET-MAD, 10 runs (288 atoms): 711 to 1,909 s each on 16 vCPUs (AMD EPYC, Intel Xeon).", "r²SCAN relaxation of the stack in our DFT code, 10 runs (384 atoms): 188 to 749 s each on 16 vCPUs (AMD EPYC, Intel Xeon)."]}